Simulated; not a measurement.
{"formula": "Fe3Ga", "space_group": "Fm-3m", "property": "surface energy and work function", "of": {"face": "(1 1 1)", "terminations": ["Fe, with Ga at 0.84 Å beneath it as cut", "Fe, with Fe at 0.84 Å and Ga at 1.67 Å beneath it as cut"]}, "method": {"name": "r²SCAN on a slab", "program": "dft", "known_error": "In our r²SCAN tests on four faces of Fe and Ni, work functions were 0.25 to 1.0 eV too low, and Fe's mean surface energy matched measurement; other magnets' are untested."}, "notes": ["The slab was started in the crystal's magnetic order, and no other was tried at the face.", "The surface stress is rough: in our test on one face of a metal, it went from 0.8 to 1.9 N/m with the mesh and the thickness.", "The moments are sizes, for each element's outermost atoms, however deep those lie. Each is within a sphere whose radius is about 0.4 of its atom's shortest bond, so a change in that bond at the face changes the value by that alone.", "The cut breaks 48.1 Fe–Fe (2.51 to 2.90 Å) and 34.4 Fe–Ga (2.51 to 2.90 Å) bonds per nm², for the two new faces together.", "The slab's two sides differ, so its energy and stress are their means, and any pair of numbers is in the order of the terminations.", "The slab is bare and stoichiometric. A learned potential (PET-OMat) chose its cut and starting positions, from which r²SCAN relaxed it, with its middle held. A reconstruction may have been missed, and no other thickness was tried.", "The remaining notes are on the crystal's structure and ground state.", "A real form can lie above another if it is made at high pressure or temperature. DFT can also misrank two forms, as r²SCAN puts rutile above anatase, and hcp Co above bcc.", "r²SCAN puts the magnetic metals Cr, Fe and Co too low in energy beside many of their compounds, so one that has been made can seem unstable, most of all where that element is among its competing phases.", "r²SCAN can give a metal moments that are too large, or that the real one lacks, and can choose the wrong order."], "structure": {"cell": {"a": 5.794}, "sites": [["Fe", "4a", 0, 0, 0], ["Fe", "8c", 0.25, 0.25, 0.25], ["Ga", "4b", 0.5, 0.5, 0.5]], "relaxed_in": "r²SCAN", "starting_structure": "a calculated one from the Materials Project", "slab": {"atoms": 16, "thickness_A": 13.4, "surface_cell": {"a": 4.1, "b": 4.1, "gamma": 120.0}}}, "values": {"mean_surface_energy_J_per_m2": 2.19, "work_function_eV": [3.87, 3.92], "mean_tensile_surface_stress_averaged_over_directions_N_per_m": -0.3, "outer_atoms_move_out_from_slab_middle_A": [{"Fe": -0.26}, {"Fe": -0.22}], "moment_within_spheres_of_topmost_atoms_μB": [{"Fe": 2.83}, {"Fe": 2.85}], "their_moment_within_spheres_in_the_crystal_μB": [{"Fe": 2.71}, {"Fe": 2.66}]}, "ground_state": {"method": "r²SCAN", "program": "dft", "energy_above_hull_meV_per_atom": 65, "magnetic_order": "ferromagnetic"}, "notes_on_the_results": {"notes": ["Another cut of this face gives 2.13 J/m², as the mean of its two sides.", "Another cut of this face gives 2.16 J/m².", "The remaining notes are on the crystal's structure and ground state.", "The crystal lies 65 meV per atom above another structure of this formula, a measured one (COD 1525358) in space group Pm-3m."]}, "run_times": {"this_property": ["The learned potential PET-OMat, first guess at the structure, which DFT may not use (4 atoms): 7 s on 4 vCPUs (AMD EPYC).", "The learned potential PET-OMat, screening and relaxations of candidate slabs, 3 runs (at most 96 atoms): from 16 s (1 face) to 1.8 min (7 faces) on 16 vCPUs, summing to 2.5 min.", "r²SCAN relaxation in a fixed cell, 6 runs (spin-polarised, cell with vacuum): from 66 s (16 atoms, 81 k-points, 4 steps) to 26 min (32 atoms, 54 k-points, 8 steps) on 16 vCPUs, summing to 55 min.", "r²SCAN single point, 8 runs (spin-polarised): from 64 s (16 atoms, 196 k-points, cell with vacuum) to 12 min (32 atoms, 112 k-points, cell with vacuum) on 16 vCPUs, summing to 38 min.", "r²SCAN single point, 3 runs (4 atoms, spin-polarised): from 74 s (3,920 k-points) to 7.8 min (4,480 k-points) on 4 vCPUs (AMD EPYC), summing to 11 min.", "Together these used 26 vCPU-hours.", "These runs were for 6 cuts of its faces together."]}}